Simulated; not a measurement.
{"formula": "YInMo2O8", "space_group": "P-3m1", "property": "phonon spectrum", "method": {"name": "harmonic phonons by finite displacements in r²SCAN+U", "program": "Our DFT code for the forces and phonopy 4.13 for the interpolation, with our own scripts for the force constants and sums", "known_error": "In our tests of r²SCAN, 11 of 136 crystals with a measured structure had an imaginary mode, and in 7 crystals whose lowest mode was at 20i to 73i cm⁻¹, VASP's lay within 9 cm⁻¹ of it."}, "notes": ["The force constants are from frozen waves at 4 distinct wavevectors, on a superlattice that is at least 11 Å across.", "The LO–TO splitting is from Born charges and ε∞ found by perturbation theory in our DFT code with r²SCAN+U.", "The zone's boundary is listed only where a wave doubles the cell.", "The dispersion's lines are in the reciprocal axes of the conventional cell, and run from Γ up to the wave that doubles the primitive cell. A point with * is interpolated, which is least sure for the lowest branches, and can make a real mode imaginary. At ζ = 0 the longitudinal modes have their shift for that direction. A mode with * that lies below the lowest calculated one may be the interpolation's own error.", "A negative frequency is an imaginary one.", "The remaining notes are on the crystal's structure and ground state.", "In our tests on oxides, the gap in r²SCAN with a U missed measured ones by 0.5 eV on average, and was about as often too wide as too narrow."], "caution": "Some of these results are doubtful; see the notes after them.", "values": {"has_imaginary_modes": true, "most_imaginary_frequency_cm-1": -65, "most_imaginary_at": "M", "highest_frequency_cm-1": 970, "optical_frequencies_at_gamma_cm-1": [17, 17, 32, 55, 55, 60, 90, 93, 93, 138, 138, 143, 194, 194, 230, 287, 287, 300, 311, 311, 332, 332, 334, 342, 342, 785, 785, 798, 798, 872, 937, 964, 967], "frequencies_at_zone_boundary_cm-1": {"M": [-65, 5, 25, 31, 35, 47, 81, 92, 94, 115, 117, 134, 142, 147, 160, 199, 205, 225, 273, 281, 285, 288, 315, 327, 328, 336, 342, 364, 788, 799, 802, 887, 892, 957, 961, 965], "A": [-18, -18, 29, 29, 43, 43, 52, 60, 75, 90, 115, 115, 118, 118, 138, 201, 201, 241, 288, 288, 310, 310, 324, 327, 327, 346, 346, 361, 788, 788, 795, 795, 932, 943, 959, 970], "L": [-15, -14, 37, 42, 51, 54, 70, 89, 111, 115, 116, 128, 134, 139, 157, 193, 208, 222, 270, 282, 287, 304, 311, 313, 328, 342, 347, 352, 791, 796, 822, 883, 885, 941, 961, 964]}, "dispersion_cm-1": {"(ζ, 0, 0)": {"ζ = 0": [0, 0, 0, 18, 31, 32, 55, 55, 60, 90, 93, 98, 138, 138, 143, 194, 230, 240, 287, 291, 300, 311, 311, 332, 332, 334, 343, 343, 785, 798, 798, 872, 924, 937, 964, 967], "ζ = 1/4*": [-47, 12, 21, 31, 34, 50, 64, 81, 81, 104, 114, 125, 126, 133, 142, 197, 222, 234, 281, 285, 291, 300, 316, 326, 329, 337, 342, 354, 787, 798, 801, 877, 907, 948, 963, 967], "ζ = 1/2": [-65, 5, 25, 31, 35, 47, 81, 92, 94, 115, 117, 134, 142, 147, 160, 199, 205, 225, 273, 281, 285, 288, 315, 327, 328, 336, 342, 364, 788, 799, 802, 887, 892, 957, 961, 965]}, "(ζ, ζ, 0)": {"ζ = 0": [0, 0, 0, 18, 31, 32, 55, 55, 60, 90, 93, 98, 138, 138, 143, 194, 230, 240, 287, 291, 300, 311, 311, 332, 332, 334, 343, 343, 785, 798, 798, 872, 924, 937, 964, 967], "ζ = 1/3*": [-73, 19, 19, 33, 74, 74, 82, 90, 90, 120, 120, 124, 151, 152, 152, 205, 205, 211, 272, 283, 283, 293, 314, 314, 322, 343, 343, 368, 796, 796, 801, 889, 889, 959, 961, 961], "ζ = 1/2": [-65, 5, 25, 31, 35, 47, 81, 92, 94, 115, 117, 134, 142, 147, 160, 199, 205, 225, 273, 281, 285, 288, 315, 327, 328, 336, 342, 364, 788, 799, 802, 887, 892, 957, 961, 965]}, "(0, 0, ζ)": {"ζ = 0": [0, 0, 0, 18, 18, 55, 55, 60, 84, 90, 93, 93, 138, 138, 143, 194, 194, 242, 287, 287, 311, 311, 332, 332, 334, 343, 343, 351, 785, 785, 798, 798, 936, 937, 965, 967], "ζ = 1/4*": [-3, -3, 21, 21, 33, 48, 48, 60, 81, 90, 102, 102, 131, 131, 141, 198, 198, 242, 288, 288, 311, 311, 328, 329, 329, 345, 345, 357, 786, 786, 797, 797, 933, 941, 962, 969], "ζ = 1/2": [-18, -18, 29, 29, 43, 43, 52, 60, 75, 90, 115, 115, 118, 118, 138, 201, 201, 241, 288, 288, 310, 310, 324, 327, 327, 346, 346, 361, 788, 788, 795, 795, 932, 943, 959, 970]}}, "density_of_states": {"bin_width_cm-1": 50, "percent_of_modes": [10, 12, 15, 3, 6, 10, 15, 3, 0, 0, 0, 0, 0, 0, 0, 6, 3, 4, 3, 6], "percent_imaginary": 3.1}, "mean_frequency_cm-1": null, "zero_point_energy_meV_per_atom": null, "vibrational_entropy_J_per_K_mol_atoms": null, "isochoric_heat_capacity_J_per_K_mol_atoms": null}, "structure": {"cell": {"a": 5.978, "c": 7.432}, "sites": [["Y", "1a", 0, 0, 0], ["In", "1b", 0, 0, 0.5], ["Mo", "2d", "1/3", "2/3", 0.2643], ["O", "2d", "1/3", "2/3", 0.4956], ["O", "6i", 0.1702, 0.8298, 0.1868]], "relaxed_in": "r²SCAN+U (U = 2.7 eV on Mo)", "starting_structure": "a calculated one from the Open Quantum Materials Database"}, "ground_state": {"method": "r²SCAN+U", "program": "our DFT code", "energy_above_hull_meV_per_atom": 161, "magnetic_order": "none"}, "notes_on_the_results": {"notes": ["There are imaginary modes at 3 of the 4 wavevectors that were calculated. The lowest calculated mode is 65i cm⁻¹ at M. It has 59% of its kinetic energy on O and 39% on In. O moves furthest. So the crystal would distort at 0 K, unless zero-point motion prevents it. Heat can make such a structure stable, which harmonic phonons can't show.", "The optical frequencies at Γ are without the shift of the longitudinal modes, which takes none above the highest.", "The sums over the modes don't count as values, since they need every mode to be real. With every imaginary mode, which is 3.1% of all, taken as a real one of the same size, the sums over the zone give a mean frequency of 335 cm⁻¹, a zero-point energy of 62.3 meV per atom, and at 298 K an entropy of 29.6 and a heat capacity of 19.3 J/(K·mol of atoms). The lowest gap in the spectrum runs from 160 to 193 cm⁻¹."]}, "run_times": {"this_property": ["Our DFT code, r²SCAN+U single point (12 atoms, 144 k-points): 14 s on 4 vCPUs (AMD EPYC).", "Our DFT code, r²SCAN+U single point, 41 runs: from 11 s (12 atoms, 144 k-points) to 30 s (24 atoms, 72 k-points) on 16 vCPUs, summing to 14 min.", "Our DFT code, r²SCAN+U DFPT permittivity and Born charges with their ground state (12 atoms, 36 k-points, further k-points of its own for the field's response): 29 s on 4 vCPUs (AMD EPYC).", "phonopy, phonon spectrum and thermal properties from given force constants (12 atoms): 3 s on 4 vCPUs (AMD EPYC).", "phonopy, phonon density of states from given force constants (12 atoms): 2 s on 4 vCPUs (AMD EPYC).", "phonopy, phonon dispersion from given force constants (12 atoms): 2 s on 4 vCPUs (AMD EPYC).", "Together these used 3.8 vCPU-hours."]}}